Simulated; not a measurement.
{"formula": "Ba2NiSbN", "space_group": "P4/mmm", "property": "Mössbauer parameters", "of": {"nucleus": "121Sb"}, "method": {"name": "r²SCAN+rVV10", "program": "dft", "known_error": "In our tests its isomer shifts missed 16 measured ones by 0.5 mm/s on average, and its quadrupole couplings missed 83 measured ones of various elements, three of them Sb's, by 10% in the median."}, "notes": ["The parameters are for atoms at rest. Velocities are for the γ ray of 37.13 keV. The coupling is eQVzz, for the ground level's tabulated quadrupole moment Q of −543 mb (Stone, IAEA, INDC(NDS)-0833, 2021).", "The isomer shift is against InSb, from the density at the nucleus by a straight line that is fitted to the measured shifts of 16 sites. In our tests that line put InSb itself at +0.47 mm/s, and not at zero. How well it ranks similar crystals hasn't been tested.", "Spin–orbit coupling is left out, which can move the gradients at and beside Sb. In our tests it moved some heavy elements' by next to nothing, and Bi's in Bi₂Se₃ by over half."], "values": {"sites": {"Sb": {"isomer_shift_mm_per_s": 0.15, "quadrupole_coupling_mm_per_s": -17.1, "Vzz_1e21_V_per_m2": 39.0, "asymmetry": 0, "Vzz_axis": "along c (towards a neighbouring Sb)"}}}, "structure": {"cell": {"a": 6.026, "c": 3.523}, "sites": [["Ba", "2e", 0, 0.5, 0.5], ["Ni", "1a", 0, 0, 0], ["Sb", "1c", 0.5, 0.5, 0], ["N", "1b", 0, 0, 0.5]], "relaxed_in": "r²SCAN+rVV10", "starting_structure": "a calculated one from the Alexandria database"}, "ground_state": {"method": "r²SCAN+rVV10", "program": "dft", "energy_above_hull_meV_per_atom": 89, "magnetic_order": "none"}, "notes_on_the_results": {"notes": ["By Löwdin's projections, Sb's valence shell holds 1.52 s and 3.68 p electrons, of which the p orbital along the axis of Vzz holds 0.99 electrons, and the two across it 1.35 each on average. These counts move charge from anions to cations, so they compare only between sites with like neighbours, and to about 0.03 electron. In our tests such counts followed large changes of a gradient, but not always those of about 10%. In a few test crystals an s electron was worth about −19 mm/s of shift, and a p electron +1."]}, "run_times": {"this_property": ["r²SCAN+rVV10 single point with electric field gradients (5 atoms, 3,000 k-points): 10 s on 16 vCPUs (Intel Xeon).", "r²SCAN+rVV10 single point with electric field gradients (5 atoms, 1,458 k-points): 30 s on 4 vCPUs (Intel Xeon).", "r²SCAN+rVV10 single point (5 atoms, 648 k-points): 26 s on 4 vCPUs (Intel Xeon).", "Together these used 6.4 vCPU-minutes."]}}